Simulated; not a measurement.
{"formula": "LaGaO3", "space_group": "Pnma", "property": "the elastic constants, and the bulk, shear and Young's moduli", "method": {"name": "small strains, starting from the crystal as relaxed in r²SCAN+D4", "program": "our DFT code", "run_in": "r²SCAN+D4", "as_run": ["Our DFT code strained the relaxed crystal, in r²SCAN+D4."], "in_general": "The cell is strained slightly along each independent direction, its atoms are relaxed, and the elastic constants are read from the stresses, in the ground state's own method and magnetic order. The moduli are Hill's means for a dense polycrystal at 0 K. They say how a perfect crystal gives at first, and nothing of when it yields or breaks. Our DFT code, VASP or ABINIT gives the forces and stresses, and our own scripts fit the constants to them. Outside our DFT code they also relax the atoms, and they correct VASP's stress for its cutoff."}, "notes": ["Our DFT code strained the relaxed crystal, in r²SCAN+D4."], "structure": {"cell": {"a": 5.485, "b": 7.76, "c": 5.511}, "sites": [["La", "4c", 0.0196, 0.25, 0.4948], ["Ga", "4a", 0, 0, 0], ["O", "4c", -0.0082, 0.25, 0.9307], ["O", "8d", 0.2269, 0.5371, 0.7274]], "relaxed_in": "r²SCAN+D4", "starting_structure": "a measured one from the Crystallography Open Database"}, "values": {"bulk_modulus_in_GPa": 184, "shear_modulus_in_GPa": 90, "Young's_modulus_in_GPa": 233}, "notes_on_the_results": {"notes": ["Elastic constants in GPa (atoms relaxed under strains of about 1%, x along a and y in the plane of a and b): C₁₁ = 298, C₁₂ = 109, C₁₃ = 116, C₂₂ = 275, C₂₃ = 151, C₃₃ = 340, C₄₄ = 106, C₅₅ = 75.8, C₆₆ = 95.9.", "A polycrystal, by Hill's mean: bulk modulus 184 GPa, shear modulus 90.3 GPa, Young's modulus 233 GPa, Poisson's ratio 0.29.", "A scan of these strained cells with the program dftd4 found no sharp step in D4."]}, "run_times": {"this_calculation": ["Our DFT code, r²SCAN+D4 relaxation in a fixed cell for the elastic constants, 7 runs (20 atoms, 72 k-points): from 6 s (1 step) to 38 s (8 steps) on 16 vCPUs, summing to 3.1 min.", "dftd4, D4 dispersion coefficients under strain (20 atoms): 2 s on 4 vCPUs (Intel Xeon).", "Together these used 49 vCPU-minutes."]}}